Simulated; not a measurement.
{"formula": "AgIO4", "space_group": "I4_1/a", "property": "band gap", "method": {"name": "HSE06, without phonons or spin–orbit coupling, but for the values that name the coupling", "program": "dft", "known_error": "In our tests on 80 compounds of Cu or Ag, HSE06 missed the measured gap by 0.35 eV on average, and was usually too narrow."}, "notes": ["HSE06's band edges were sought on its k-mesh, at points where the ground state's bands lie at or near their edges, and where its own levels pointed to a narrower gap. So a place that symmetry doesn't fix is usually taken from those bands, and is only rough.", "The change that spin–orbit coupling makes to the gap is from HSE06 made self-consistent with it.", "Coordinates of k are in the reciprocal axes of the conventional cell.", "The remaining notes are on the crystal's structure and ground state.", "A real form can lie above another if it is made at high pressure or temperature. DFT can also misrank two forms, as r²SCAN puts rutile above anatase, and hcp Co above bcc."], "caution": "The crystal's structure or ground state is in some doubt; see the notes after the results.", "values": {"band_gap_eV": 1.66, "gap_type": "indirect", "valence_top_at": "near k = (0.44, 0.08, 0)", "conduction_bottom_at": "Γ", "least_direct_gap_eV": 1.96, "least_direct_gap_at": "Γ", "band_gap_with_spin_orbit_eV": 1.62, "least_direct_gap_with_spin_orbit_eV": 1.81}, "measured": ["Measured: band gap 1.69 eV (direct).", "Measured: optical gap 1.69 eV (powder, direct, UV-vis diffuse reflectance)."], "structure": {"origin_choice": 2, "cell": {"a": 5.359, "c": 11.878}, "sites": [["Ag", "4a", 0, 0.25, 0.125], ["I", "4b", 0, 0.25, 0.625], ["O", "16f", 0.1499, 0.0125, 0.7071]], "relaxed_in": "r²SCAN", "starting_structure": "a calculated one from the Materials Project"}, "ground_state": {"method": "r²SCAN", "program": "dft", "energy_above_hull_meV_per_atom": 147, "band_gap_eV": 0.45, "band_gap_with_spin_orbit_eV": 0.41, "magnetic_order": "none"}, "notes_on_the_results": {"notes": ["The remaining notes are on the crystal's structure and ground state.", "Another structure of this formula, one built by analogy with a form of CuIO₄, in space group Pnma, lies 28 meV per atom below the crystal."]}, "run_times": {"this_property": ["HSE06 single point with band energies, 2 runs (12 atoms): 15 s (3×3×3 k-mesh, bands at 1 k-point) and 32 s (75 k-points, bands at 5 k-points) on 16 vCPUs (AMD EPYC).", "HSE06+SOC single point with band energies (12 atoms, 3×3×3 k-mesh, bands at 1 k-point): 88 s on 16 vCPUs (AMD EPYC).", "Together these used 36 vCPU-minutes."]}}